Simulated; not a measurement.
{"formula": "RuVCl6", "space_group": "P31m", "property": "orbital make-up of the electronic states", "method": {"name": "r²SCAN+U+rVV10 (U = 1 eV on V), with Löwdin's projections of the states", "program": "our DFT code", "known_error": "In our tests on eleven compounds of Cr to Ni, VASP's U, which acts on other orbitals than our DFT code's, gave the d states 1 to 9 points more of the valence edge, in one made the lowest empty state another band's, and moved the d states' centre up by up to 0.4 eV and the anion's p down by up to 0.6 in the five where those were compared, while another choice of orbitals often changes a share by 10 to 60% of itself."}, "notes": ["Our DFT code projects the states on free atoms' orbitals, made orthogonal by Löwdin's method, and our own script averages over energy, so counts and shares are approximate.", "A shell's centre is the mean energy of the middle 80% of its filled states, over all its element's atoms, and its marks are the means around their 10% and 90% points. Its count includes its share of the bonds, so a formally empty shell has one too.", "Energies are from the valence-band top, and states are counted down to −12 eV, or −17 for V 3d and Cl 3p. A shell may have gaps between its marks, so its centre is a mean and needn't be a level. Weight in a distant band can pull a mark far out, and the centre too.", "The U lowers the filled states of the shell that it acts on and raises the empty ones, so these figures depend on its size.", "The shares of the highest filled and the lowest empty state are means over any states that are degenerate with them. Those within 0.3 eV can differ, since a flatter band nearby can outweigh that state.", "The rest of the states lies in shells that aren't named, such as most elements' outer s, or in no orbital, as between the atoms. Most metals' empty p shells aren't projected on, so their neighbours' counts and shares take in part of that weight.", "The remaining notes are on the crystal's structure and ground state.", "r²SCAN+U+rVV10 can choose the wrong magnetic order, or give one to a crystal that really has none."], "caution": "The crystal's structure or ground state is in some doubt; see the notes after the results.", "structure": {"cell": {"a": 6.096, "c": 5.779}, "sites": [["Ru", "1a", 0, 0, 0], ["V", "1a", 0, 0, 0.4863], ["Cl", "3c", 0.3056, 0, 0.7496], ["Cl", "3c", 0.6883, 0, 0.2403]], "relaxed_in": "r²SCAN+U+rVV10 (U = 1 eV on V)", "starting_structure": "a guess, made by putting other elements into another crystal's structure, and relaxing or resizing it with learned potentials"}, "values": {"filled_shells": {"Ru 4d": {"electrons_per_atom": 6.5, "centre_eV": -2.99, "lower_mark_eV": -5.5, "upper_mark_eV": -0.5}, "V 3d": {"electrons_per_atom": 3.5, "centre_eV": -2.39, "lower_mark_eV": -6.1, "upper_mark_eV": -0.7}, "Cl 3p": {"electrons_per_atom": 5.3, "centre_eV": -3.56, "lower_mark_eV": -5.4, "upper_mark_eV": -1.7}}, "shares_within_0.3_eV_of_the_valence_band_top_percent": {"Ru 4d": 49, "Cl 3p": 37, "V 3d": 12, "the rest": 1}, "shares_within_0.3_eV_of_the_conduction_band_bottom_percent": {"Ru 4d": 68, "Cl 3p": 26, "V 3d": 4, "the rest": 1}, "shares_of_the_highest_filled_state_percent": {"Ru 4d": 45, "Cl 3p": 40, "V 3d": 14, "the rest": 1}, "shares_of_the_lowest_empty_state_percent": {"Ru 4d": 75, "Cl 3p": 22, "V 3d": 1, "the rest": 2}, "other_spins_edge_below_the_valence_band_top_eV": 0.56, "other_spins_edge_above_the_conduction_band_bottom_eV": 1.5, "top_and_bottom_have_opposite_spins": false}, "ground_state": {"method": "r²SCAN+U+rVV10", "program": "our DFT code", "energy_above_hull_meV_per_atom": 13, "magnetic_order": "ferrimagnetic", "kind_of_order_is_decided_in_this_method": false}, "notes_on_the_results": {"notes": ["The remaining notes are on the crystal's structure and ground state.", "The magnetic order is undecided, since the lowest states are too close to rank with confidence.", "The gap depends on the order: in r²SCAN+U+rVV10 and on the same k-points, another state, with opposed spins and no net moment, has a gap that is 0.19 eV wider.", "In its magnetic order, a distortion strains the crystal by up to 0.4% and shifts atoms by up to 0.03 Å, which is averaged out in the structure that is given.", "The electrons with a U may settle in several states, and this is the lowest that a search found in this cell.", "The crystal has moments on Ru, which has no U, and in our tests on such compounds so narrow a gap in r²SCAN+U+rVV10 was typically a seventh of HSE06's.", "The ground state leaves out spin–orbit coupling, which is strong on Ru, and can change or remove the moments, and with them the order and any gap."]}, "run_times": {"this_property": ["Our DFT code, r²SCAN+U+rVV10 single point with density of states (8 atoms, 180 k-points, 1,210-point k-mesh for the density of states, spin-polarised): 2.1 min on 16 vCPUs (Intel Xeon)."]}}